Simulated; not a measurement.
{"formula": "C4H5IN4O2", "space_group": "P-1", "property": "relaxed structure and formation energy", "method": {"name": "r²SCAN+rVV10", "program": "dft", "known_error": "On molecular and organic crystals with hydrogen in our tests, none with a Hubbard U, it put 14 formation energies 0.1 eV per atom below their measured enthalpies, and made volumes 5% too small, on average. Its competing phases and elements may have used any of our builds. Put on one zero, their energies agreed within 0.13 meV per atom in nine of ten, but about one magnetic run in fifty ended in another state."}, "notes": ["The values with spin–orbit coupling rest on a further run, with no atom moved. All the others leave it out.", "The hull is built from a list of measured and predicted phases of these elements, in the same method. Most of those were relaxed by a learned potential and then loosely by DFT, which in a few left the potential's cell as it was.", "The formation energy leaves out zero-point energy, which matters with so much hydrogen.", "The cohesive energy is relative to free atoms, and not to free molecules.", "An organic compound can lie far above the hull and still keep, since its bonds change only over high barriers.", "The groups are judged by their atoms' distances, and leave out bonds to metals.", "A label such as C1 counts that element's sites, in the structure's order.", "The formation energy is relative to graphite, H₂ molecules, O₂ molecules, N₂ molecules and solid I₂.", "Our list of phases has no other structure of this formula, so none was compared.", "In a crystal of molecules, the gap in r²SCAN+rVV10 was typically 35 to 45% narrower than by G₀W₀ in our tests.", "With spin–orbit coupling a gap in r²SCAN+rVV10 is usually too narrow, so it needn't be nearer the real one than the gap without."], "values": {"formation_energy_eV_per_atom": 0.015, "energy_above_hull_meV_per_atom": 515, "cohesive_energy_eV_per_atom": 4.29, "band_gap_eV": 2.58, "gap_is_direct": false, "least_direct_gap_eV": 2.67, "density_g_per_cm3": 2.43, "volume_Å3_per_atom": 11.45, "magnetic_order": "none", "formation_energy_with_spin_orbit_eV_per_atom": 0.016, "band_gap_with_spin_orbit_eV": 2.41, "least_direct_gap_with_spin_orbit_eV": 2.54, "covalent_groups_of_non_metals_per_formula_unit": {"C4H5IN4O2": 1}, "dimensions_of_bonding": 0, "is_polar": false, "nearest_neighbours_Å": {"C–H": 1.09, "O–N": 1.23, "N–N": 1.3, "C–N": 1.35, "C–I": 2.06}, "neighbours": {"C1": "3 H at 1.09 Å and 1 C at 1.52 Å", "C2": "2 H at 1.09 Å (108° apart), 1 N at 1.46 Å and 1 C at 1.52 Å (N–C–C 110°)", "C3": "2 N at 1.35 and 1.42 Å and 1 C at 1.39 Å", "C4": "1 N at 1.35 Å, 1 C at 1.39 Å (N–C–C 102°) and 1 I at 2.06 Å", "H1, H2, H3, H4 and H5": "1 C at 1.09 Å", "O1 and O2": "1 N at 1.23 Å", "N1": "2 O at 1.23 Å (125° apart) and 1 C at 1.42 Å", "N2": "2 C at 1.35 and 1.46 Å and 1 N at 1.35 Å", "N3": "2 N at 1.30 and 1.35 Å (108° apart)", "N4": "1 N at 1.30 Å and 1 C at 1.35 Å (N–N–C 108°)", "I": "1 C at 2.06 Å"}, "lowest_mixture_of_other_formulas": [{"formula": "NH4I", "space_group": "P4/nmm", "share_of_atoms": 0.375, "formation_energy_eV_per_atom": -0.499, "structure_is_from": "the Materials Project"}, {"formula": "C3H3O3N3", "space_group": "C2/c", "share_of_atoms": 0.25, "formation_energy_eV_per_atom": -0.711, "structure_is_from": "the Materials Project"}, {"formula": "C", "share_of_atoms": 0.156}, {"formula": "N2", "space_group": "P4_2/mnm", "share_of_atoms": 0.125, "formation_energy_eV_per_atom": -0.047, "structure_is_from": "the Materials Project"}, {"formula": "CO2", "space_group": "Pa-3", "share_of_atoms": 0.094, "formation_energy_eV_per_atom": -1.384, "structure_is_from": "the Materials Project"}], "energy_above_that_mixture_meV_per_atom": 515}, "measured": ["Measured at 150 K: a = 6.933 Å, b = 7.248 Å, c = 8.564 Å, α = 77.51°, β = 67.26° and γ = 83.50° (Chand et al., Dalton transactions, 2016; COD 7039325). The relaxed volume is 5.4% smaller. In the measured cell, the relaxed fractional coordinates put every atom but H within 0.09 Å of its measured place, and every H within 0.20 Å. A measured place of H is often rough, above all where it was found with X-rays, which hardly see H and put it too near the atom that it is bonded to.", "Measured: volume 12.10 Å³/atom (150 K, diffraction)."], "structure": {"cell": {"a": 6.712, "b": 7.171, "c": 8.479, "alpha": 76.99, "beta": 67.36, "gamma": 82.27}, "sites": [["C", "2i", 0.0425, 0.2854, 0.4292], ["C", "2i", 0.2342, 0.2159, 0.4842], ["C", "2i", 0.336, 0.8953, 0.8974], ["C", "2i", 0.4353, 0.7566, 0.7963], ["H", "2i", -0.0083, 0.1704, 0.3907], ["H", "2i", 0.0921, 0.6711, 0.461], ["H", "2i", 0.0826, 0.4064, 0.3202], ["H", "2i", 0.1938, 0.0964, 0.5941], ["H", "2i", 0.2939, 0.3286, 0.5191], ["O", "2i", 0.0934, 0.7193, 0.1331], ["O", "2i", 0.1058, 0.0224, 0.1283], ["N", "2i", 0.1672, 0.8776, 0.0637], ["N", "2i", 0.4126, 0.145, 0.3426], ["N", "2i", 0.4195, 0.9599, 0.3291], ["N", "2i", 0.4272, 0.0643, 0.8163], ["I", "2i", 0.3871, 0.4718, 0.8218]], "relaxed_in": "r²SCAN+rVV10", "before_relaxation": {"source": "a measured one from the Crystallography Open Database", "space_group": "P-1", "cell": {"a": 6.933, "b": 7.248, "c": 8.564, "alpha": 77.51, "beta": 67.26, "gamma": 83.5}, "sites": [["C", "2i", 0.0508, 0.2797, 0.4263], ["C", "2i", 0.2357, 0.2163, 0.4817], ["C", "2i", 0.339, 0.8903, 0.8941], ["C", "2i", 0.4372, 0.7526, 0.7962], ["H", "2i", 0.0091, 0.1744, 0.3925], ["H", "2i", 0.0668, 0.6799, 0.4776], ["H", "2i", 0.0913, 0.3855, 0.3282], ["H", "2i", 0.1933, 0.1133, 0.5841], ["H", "2i", 0.2799, 0.3232, 0.5136], ["O", "2i", 0.0964, 0.7123, 0.1256], ["O", "2i", 0.1084, 0.0115, 0.1245], ["N", "2i", 0.1693, 0.8697, 0.0602], ["N", "2i", 0.4125, 0.1488, 0.3398], ["N", "2i", 0.4193, 0.9647, 0.3271], ["N", "2i", 0.4274, 0.0585, 0.8169], ["I", "2i", 0.3925, 0.4693, 0.821]]}}, "notes_on_the_results": {"notes": ["DFT reaches this structure both by itself and after a learned potential has taken the relaxation's first steps. No distortion of lower symmetry was looked for, except any that an order of spins or orbitals brings, so the crystal may be unstable against one.", "Its volume ends 5% smaller than in the measured structure from which it began. The calculation leaves out thermal and zero-point expansion.", "The strongest bonds, judged by their lengths, form separate C₄H₅O₂N₄I groups, and the shortest contact between those is H–H at 2.37 Å. Between atoms other than H it is O–N at 2.82 Å.", "The relaxed crystal is itself among the listed phases, and the Materials Project or the COD lists a sample in its space group.", "No moments survive from a start with parallel spins.", "The band gap is indirect, from a point near k = (0.15, 0.46, −0.08) to the zone-boundary point k = (0, 0, 0.5). The least direct gap lies at a point near k = (0.2, 0.36, −0.15). Here k is in the reciprocal axes of the conventional cell."]}, "run_times": {"relaxation_and_ground_state": ["The learned potential PET-MAD, first guess at the structure, which DFT may not use (32 atoms): 22 s on 4 vCPUs (Intel Xeon).", "r²SCAN+rVV10 single point, 3 runs (32 atoms): from 5 s (18 k-points) to 15 s (36 k-points, spin-polarised) on 16 vCPUs (AMD EPYC), summing to 34 s.", "r²SCAN+rVV10 relaxation, 5 runs (32 atoms): from 8 s (36 k-points, 2 steps) to 25 s (36 k-points, 15 steps) on 16 vCPUs (AMD EPYC), summing to 73 s.", "r²SCAN+rVV10 single point with band energies, 3 runs (32 atoms, 36 k-points): from 9 s (bands at 23 k-points) to 16 s (bands at 117 k-points) on 16 vCPUs (AMD EPYC), summing to 37 s.", "r²SCAN+rVV10+SOC single point with band energies, 2 runs (32 atoms, 18 k-points): 17 s (with a search for the band edges over many further k-points) and 18 s (bands at 15 k-points) on 16 vCPUs (AMD EPYC).", "Together these used 49 vCPU-minutes."]}}